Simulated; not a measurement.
{"formula": "MoSi2", "space_group": "P6_222", "property": "point defect", "of": {"defect": "Ga on Si's site"}, "method": {"name": "DD-RSH-CAM supercell at one k-point, with the atoms relaxed from where r²SCAN left them after a search in PBEsol, and corrected for its size, with r²SCAN's changes of energy in a larger supercell of 162 atoms", "program": "VASP 6.6.1, with our DFT code for the band gap and the permittivities, and pydefect 0.10.1 for the correction", "known_error": "Four deep acceptors' levels were 0.4 to 1.2 eV deeper than measured; those tests had no larger supercell and no relaxation in the hybrid."}, "notes": ["Charges from +1 to −1 were calculated, in a supercell of 72 atoms whose images lie 10.3 Å apart. There, at one mean-value k-point, away from Γ, VASP relaxed eight defect structures with PBEsol, and then, with r²SCAN, the best at each charge that the defect held. A relaxation stops, often at its first step in the second functional, once it is predicted to gain under 4 meV more in the first or 8 meV in the second, and that gain is counted. One that runs out of steps may have up to 50 meV left. The size correction (after Kumagai and Oba) uses a static permittivity of 47 to 55 by axis.", "Only the nearest neighbours are listed, so longer bonds may be left out.", "A shallow level's depth isn't the hybrid's own, since the model takes its mass and permittivity from the study in r²SCAN.", "The remaining notes are on the crystal's structure and ground state.", "A real form can lie above another if it is made at high pressure or temperature. DFT can also misrank two forms, as r²SCAN puts rutile above anatase, and hcp Co above bcc.", "In an intermetallic compound, boride, carbide or silicide of a transition metal, the gap in r²SCAN can be too wide as well as too narrow."], "caution": "Some of these results are doubtful; see the notes after them.", "structure": {"cell": {"a": 4.584, "c": 6.576}, "sites": [["Mo", "3c", 0.5, 0, 0], ["Si", "6i", 0.1639, 0.3278, 0]], "relaxed_in": "r²SCAN", "starting_structure": "a calculated one from the Materials Project"}, "values": {"host_band_gap_eV": 0.37, "stable_charges": [0, -1], "transition_levels": [{"charges": "0/-1", "above_valence_band_eV": 0.0, "below_conduction_band_eV": 0.37, "kind": "shallow acceptor"}]}, "ground_state": {"method": "r²SCAN", "program": "our DFT code", "energy_above_hull_meV_per_atom": 30, "magnetic_order": "none"}, "notes_on_the_results": {"notes": ["VASP then relaxed the perfect cell and two of the defect's structures in DD-RSH-CAM, on the same lattice. The perfect cell's atoms hardly moved. The valence-band top is the perfect cell's highest level, moved by r²SCAN's step from its k-point to the true top, and the gap of 0.4 eV is DD-RSH-CAM's by our DFT code. DD-RSH-CAM's share of exact exchange falls from 100% at short range to 4% at long range, which is the inverse of the crystal's electronic permittivity, and is half way between at 0.3 Å. Where a band edge is made of d levels whose shell isn't full, DD-RSH-CAM's gap can be far too wide: by 1 to 3 eV in the monoxides from MnO to NiO (Liu et al., 2020, J. Phys.: Condens. Matter 32, 015502). In our tests it is 0.7 eV too wide in TiO₂, whose shell is empty, and in LiCoO₂, whose cobalt has no moment, it is 6.5 eV where HSE06 gives 4.2.", "With r²SCAN, VASP also relaxed the states that are stable or nearly so in a larger supercell, of 162 atoms whose images lie 13.2 Å apart, and corrected them likewise. That changed their energies by +0.01 eV at −1. DD-RSH-CAM wasn't run in that cell, and its energies at those charges are given the same changes.", "As the Fermi level rises through the gap, the defect's charge goes from 0 to −1. (0/−1) is shallow: no deeper state of its hole was found, and a hydrogen-like model with a calculated band mass of 0.49 free-electron masses binds it by under 0.01 eV. No positive state was found to be stable in the gap.", "Counting from the valence-band top, the study from r²SCAN's energies, in HSE06's gap of 0.5 eV, has (0/−1) shallow, under 0.01 eV from the valence-band top by a hydrogen-like model.", "At a charge of −1, it has 5 Si at 2.55 to 2.67 Å and 5 Mo at 2.62 to 2.72 Å, where Si had 5 Si at 2.55 to 2.67 Å and 5 Mo at 2.57 to 2.67 Å.", "In DD-RSH-CAM some of the charge is in a band at a charge of 0, so that state is left out.", "The defect's own relaxation in DD-RSH-CAM gained 0.00 eV at −1.", "These further numbers aren't settled. A state at a charge of 0 isn't counted, since some of the charge is in a band. If it is counted, then by DD-RSH-CAM's own states, at 0 and −1, (0/−1) lies 0.19 eV inside the valence band. The energy of so spread a hole depends on the cell. At its one k-point, the perfect crystal's highest filled level lies 0.34 eV below the valence-band top, and the hole gains up to 0.08 eV by exchange with itself.", "The remaining notes are on the crystal's structure and ground state.", "The crystal lies 30 meV per atom above another structure of this formula, a measured one (COD 1010282) in space group I4/mmm."]}, "run_times": {"this_property": ["Our DFT code, r²SCAN DFPT permittivity and Born charges with their ground state (9 atoms, 384 k-points, 1,152-point k-mesh for the density and further k-points of its own for the field's response): 22 s on 16 vCPUs (AMD EPYC).", "Our DFT code, RPA@r²SCAN dielectric matrix at one q-point with its ground state (9 atoms, 2×2×2 k-mesh, 1,074 empty bands, 150 eV screening cutoff): 11 s on 16 vCPUs (AMD EPYC).", "Our DFT code, DD-RSH-CAM single point (9 atoms, 144 k-points): 15 s on 16 vCPUs (AMD EPYC).", "Our DFT code, DD-RSH-CAM's screened stand-in single point with band energies, 2 runs (9 atoms, 144 k-points): 20 s (bands at 1 k-point) and 54 s (bands at 5 k-points) on 16 vCPUs (AMD EPYC).", "Our DFT code, r²SCAN single point (9 atoms, 100 k-points): 3 s on 4 vCPUs (Intel Xeon 6975P-C).", "Our DFT code, HSE06 single point with band energies (9 atoms, 144 k-points, bands at 1 k-point): 24 s on 16 vCPUs (AMD EPYC).", "Our DFT code, r²SCAN single point with band energies (9 atoms, 245 k-points, bands at 4 k-points): 6 s on 4 vCPUs (AMD EPYC).", "Our DFT code, r²SCAN DFPT Γ-point phonons, permittivity and Born charges with their ground state (9 atoms, 384 k-points, 1,152-point k-mesh for the density and further k-points of its own for the field's response): 2.8 min on 4 vCPUs (Intel Xeon Platinum 8488C).", "pydefect, finite-size charge corrections, 9 runs: 1 to 2 s each on 4 vCPUs (AMD EPYC), summing to 17 s.", "Its runs, timed or not, include those on the perfect crystal, and the semilocal search for the defect's structures."]}}